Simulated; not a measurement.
{"formula": "Y3Al3Sn2", "space_group": "Cmcm", "property": "electric field gradients and quadrupole couplings", "method": {"name": "r²SCAN", "program": "dft", "known_error": "In our tests on 74 crystals, 83 quadrupole couplings of various elements lay typically 10% from the measured ones, and within 25% four times in five, though small ones can be far off."}, "notes": ["The gradients are for atoms at rest. Vzz is the tensor's principal value of largest size. A coupling is the size of eQVzz/h, for the isotope's tabulated quadrupole moment Q (Stone, IAEA, INDC(NDS)-0833, 2021). A site's number counts its element's sites in the structure's order.", "Spin–orbit coupling is left out, which can move the gradients at and beside Sn. In our tests it moved some heavy elements' by next to nothing, and Bi's in Bi₂Se₃ by over half."], "caution": "Some of these results are doubtful; see the notes after them.", "structure": {"cell": {"a": 4.43, "b": 11.195, "c": 15.265}, "sites": [["Y", "4c", 0, 0.1567, 0.25], ["Y", "8f", 0, 0.436, 0.1132], ["Al", "4c", 0, 0.8857, 0.25], ["Al", "8f", 0, 0.106, 0.0386], ["Sn", "8f", 0, 0.2754, 0.6086]], "relaxed_in": "r²SCAN", "starting_structure": "a guess, made by putting other elements into a known structure and scaling its cell"}, "values": {"sites": {"Y1": {"Vzz_1e21_V_per_m2": -4.08, "asymmetry": 0.4}, "Y2": {"Vzz_1e21_V_per_m2": -4.27, "asymmetry": 0.75}, "Al1": {"Vzz_1e21_V_per_m2": -1.71, "asymmetry": 0.49, "Vzz_axis": "along a", "isotope": "27Al", "quadrupole_coupling_size_MHz": 6.05, "highest_NQR_line_MHz": 1.74}, "Al2": {"Vzz_1e21_V_per_m2": 0.84, "asymmetry": 0.1, "Vzz_axis": "at 36° to its shortest bond (to Al)", "isotope": "27Al", "quadrupole_coupling_size_MHz": 2.97, "highest_NQR_line_MHz": 0.888}, "Sn": {"Vzz_1e21_V_per_m2": 7.83, "asymmetry": 0.26}}}, "ground_state": {"method": "r²SCAN", "program": "dft", "energy_above_hull_meV_per_atom": 104, "magnetic_order": "none"}, "notes_on_the_results": {"notes": ["By Löwdin's projections, Al1's p orbital along the axis of Vzz holds 0.92 electrons, and the two across it 0.74 each on average; Al2's p orbital along the axis of Vzz holds 0.70 electrons, and the two across it 0.77 each on average. These counts move charge from anions to cations, so they compare only between sites with like neighbours, and to about 0.03 electron. In our tests an imbalance of under 0.2 electron followed the gradient poorly.", "At Y1, Y2 and Sn, a coarser mesh of k-points may change the gradient by up to a quarter, or by 0.04 × 10²¹ V/m² where it is small.", "The remaining notes are on the crystal's structure and ground state.", "The crystal's relaxation moved far from the starting structure."]}, "run_times": {"this_property": ["r²SCAN single point with electric field gradients, 2 runs (16 atoms): 11 s (288 k-points) and 18 s (480 k-points) on 16 vCPUs (AMD EPYC).", "r²SCAN single point (16 atoms, 288 k-points): 17 s on 16 vCPUs (AMD EPYC).", "Together these used 12 vCPU-minutes."]}}